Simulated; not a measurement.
{"formula": "ZnThN2", "space_group": "R-3m", "property": "electric field gradients and quadrupole couplings", "method": {"name": "r²SCAN", "program": "dft", "known_error": "In our tests on 74 crystals, 83 quadrupole couplings of various elements lay typically 10% from the measured ones, and within 25% four times in five, though small ones can be far off."}, "notes": ["The gradients are for atoms at rest. Vzz is the tensor's principal value of largest size. A coupling is the size of eQVzz/h, for the isotope's tabulated quadrupole moment Q (Stone, IAEA, INDC(NDS)-0833, 2021).", "Spin–orbit coupling is left out, which can move the gradients at and beside Th. In our tests it moved some heavy elements' by next to nothing, and Bi's in Bi₂Se₃ by over half.", "We haven't compared a gradient at Th with measurement, so the known error doesn't cover it.", "The remaining notes are on the crystal's structure and ground state.", "The gap in r²SCAN is typically 20 to 30% too narrow, by our tests.", "With spin–orbit coupling a gap in r²SCAN is usually too narrow, so it needn't be nearer the real one than the gap without."], "values": {"sites": {"Zn": {"Vzz_1e21_V_per_m2": -21.3, "asymmetry": 0.0, "isotope": "67Zn", "quadrupole_coupling_size_MHz": 62.8, "highest_NQR_line_MHz": 18.8}, "Th": {"Vzz_1e21_V_per_m2": 60.0, "asymmetry": 0.0, "isotope": "229Th", "quadrupole_coupling_size_MHz": 4513, "highest_NQR_line_MHz": 1354}, "N": {"Vzz_1e21_V_per_m2": 3.29, "asymmetry": 0.0, "Vzz_axis": "along c (towards a neighbouring Zn)", "isotope": "14N", "quadrupole_coupling_size_MHz": 1.63, "highest_NQR_line_MHz": 1.22}}}, "structure": {"cell": {"a": 3.819, "c": 17.323}, "sites": [["Zn", "3a", 0, 0, 0], ["Th", "3b", 0, 0, 0.5], ["N", "6c", 0, 0, 0.1043]], "relaxed_in": "r²SCAN", "starting_structure": "a calculated one from the Alexandria database"}, "ground_state": {"method": "r²SCAN", "program": "dft", "energy_above_hull_meV_per_atom": 0, "magnetic_order": "none"}, "notes_on_the_results": {"notes": ["By Löwdin's projections, N's p orbital along the axis of Vzz holds 1.39 electrons, and the two across it 1.49 each on average. These counts move charge from anions to cations, so they compare only between sites with like neighbours, and to about 0.03 electron. In our tests an imbalance of under 0.2 electron followed the gradient poorly."]}, "run_times": {"this_property": ["r²SCAN single point with electric field gradients (4 atoms, 500 k-points): 4 s on 4 vCPUs (AMD EPYC).", "r²SCAN single point (4 atoms, 500 k-points): 3 s on 4 vCPUs (AMD EPYC).", "Together these used 28 vCPU-seconds."]}}